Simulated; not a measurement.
{"material": "amorphous SiO₂/largely crystalline HfO₂ with an oxide layer of 50% Hg and 50% La", "family": "dipole layers between amorphous silica and largely crystalline hafnia", "design": {"dopant": "La", "codopant": "Hg", "share": 50}, "added_cations_1e14_per_cm2": {"Hg": 3.63, "La": 3.63}, "method": "Learned potentials made this structure. NEP89 quenched the two films, and PET-MAD relaxed them, and then, with every mass set to 25 u, melted the middle of the stack at 5000 K, held it at 3200 K for 4.5 ps, cooled it to 1400 K in 9 ps and then to 100 K, and relaxed it. r²SCAN at 500 eV (PAW, Γ point, dipole correction) then relaxed it for up to 12 steps, towards 0.12 eV/Å. Atoms tagged 0 stayed where the potentials put them, and those tagged 2 moved as one body. The undoped stacks' and crystalline oxides' values were calculated beforehand in the DFT code, with the same PAW files. A threshold shift is the vacuum step of a blank, which is the same stack with a layer of HfO₂, less this stack's.", "check_against_measurements": "This method missed its check: for six elements, differences between mean shifts were 0.32 V off, where 0.25 was allowed and predicting no change gives 0.44. That supports a large change's direction, and not its size. The other quantities are unchecked. No measured shift was compared for Hg.", "limits": "There is no silicon channel, gate metal or fixed charge, and the layer was put at the interface by hand. The potentials have no explicit long-range electrostatics. PET-MAD's energies favour large dipoles more than r²SCAN's do, so it probably exaggerates differences between layers. The slab's free faces can set its gap. The melt's height is fixed by an assumed volume for each oxide, which the added thickness mostly repeats.", "note": "This is one small glass. Its step scatters from glass to glass by 0.6 to 1.2 V, depending on the layer, so only the mean of many is a prediction. A state's shares are as the DFT code divides it among the atoms, and another division would give other shares.", "zero_of_the_shifts": "The blank only adds HfO₂ to HfO₂, which should shift nothing, yet its vacuum step lies 0.26 ± 0.05 V from that of the stack with no layer, for an unknown cause. So the zero of these shifts is unsure by about that much, and those from the blank were mostly more negative than the measured ones.", "r2SCAN": {"vacuum_step_hafnia_less_silica_eV": -0.757, "slab_gap_eV": 2.264, "highest_filled_state_shares": {"O": 0.93, "Si": 0.0, "Hf": 0.01, "La": 0.04, "Hg": 0.02}, "lowest_empty_state_shares": {"O": 0.41, "Si": 0.01, "Hf": 0.02, "La": 0.03, "Hg": 0.53}, "threshold_shift_V": -0.219, "largest_force_left_eV_per_angstrom": 0.263, "dopants": {"Hg": {"effective_coordination_number": 1.62, "oxygen_bond_angstrom": 2.084, "share_of_its_oxygens_on_Si": 0.4, "share_of_its_oxygens_on_Hf": 0.2}, "La": {"effective_coordination_number": 5.51, "oxygen_bond_angstrom": 2.436, "share_of_its_oxygens_on_Si": 0.5, "share_of_its_oxygens_on_Hf": 0.55}}, "Si_O_Si_bridges": 43, "oxygens_on_one_Si": 10, "O_O_bonds": 1}, "structure_from_the_learned_potentials": {"cell_angstrom": [10.5, 10.5, 29.0], "elements": "O O O O O O Si O Si Si Si O O O O O Si Si Si O O O O O O Si Si Si O O O Si O O O O Si O O O O Si O O O O Si Si O O Si Si O O Si O O O O O Si Si Si Si O O O Si O O O Si O O Hf O O Hf O Hf O O O Hf O Hf O O O O Hf O Hf Hf Hf Hf O O O O O O Hf O O O Hf O Hf O O O O Hf O O Hf Hf O O O Hf O O Hf O Hf O O O Hf Hf O O O Hf Hf O O O O Hf O O La Hg O O Hg O O Hg O O La O La La O O Hg O", "tags": "101110011011010001010010011000100001011110010000100011110011111001010101211122122221221112212111211211222111121122221212211221122111221221112221111111111111111111", "positions_angstrom": [[7.704, 2.476, 9.745], [5.072, 6.774, 6.301], [5.193, 6.603, 9.843], [7.572, 4.426, 11.293], [0.296, 8.349, 11.735], [7.881, 7.636, 5.964], [1.552, 8.604, 6.306], [3.612, 0.756, 16.525], [4.466, 5.156, 9.472], [4.148, 9.952, 6.139], [7.169, 9.862, 11.112], [1.832, 6.338, 12.399], [2.979, 3.093, 6.208], [1.994, 2.595, 13.647], [3.766, 5.393, 8.031], [9.77, 1.144, 8.395], [4.413, 2.364, 6.44], [2.183, 10.48, 16.322], [8.202, 1.289, 8.799], [5.786, 4.203, 9.271], [1.189, 4.68, 7.79], [5.832, 3.13, 6.132], [3.59, 4.954, 10.759], [2.469, 7.542, 7.171], [9.342, 5.638, 5.242], [0.651, 6.772, 11.44], [2.29, 0.992, 13.316], [9.357, 4.074, 5.689], [6.7, 7.83, 8.155], [0.802, 9.751, 7.17], [0.967, 6.563, 9.826], [0.252, 5.694, 8.651], [4.373, 0.968, 5.591], [9.897, 6.681, 7.65], [2.63, 5.498, 5.708], [7.912, 6.703, 10.142], [3.447, 0.871, 8.593], [6.086, 0.335, 11.805], [3.856, 1.051, 12.816], [5.473, 2.696, 11.346], [9.778, 5.915, 11.819], [7.42, 2.819, 6.411], [1.883, 1.278, 8.409], [8.38, 7.269, 14.231], [0.444, 3.66, 5.601], [4.423, 2.023, 8.028], [1.805, 4.212, 6.333], [0.62, 0.262, 8.409], [7.845, 9.82, 14.932], [3.784, 10.035, 7.731], [9.432, 7.019, 6.11], [6.34, 7.835, 6.578], [1.999, 0.16, 14.668], [9.631, 4.815, 9.489], [6.568, 7.407, 9.661], [8.099, 9.287, 12.302], [8.34, 2.939, 5.003], [7.462, 1.465, 7.345], [6.223, 8.642, 10.622], [3.916, 0.801, 10.164], [4.781, 1.223, 11.469], [8.721, 5.414, 10.69], [7.647, 8.7, 13.794], [3.541, 6.37, 6.756], [8.438, 3.956, 7.087], [7.857, 10.475, 9.76], [2.795, 9.296, 5.433], [6.602, 3.428, 10.429], [5.598, 9.187, 6.013], [0.72, 9.947, 9.793], [0.24, 7.899, 5.567], [1.325, 9.529, 11.24], [7.734, 3.17, 21.978], [3.547, 3.132, 18.37], [2.181, 6.736, 19.928], [6.136, 6.604, 18.117], [7.733, 10.172, 21.979], [3.895, 1.417, 22.476], [6.031, 2.195, 15.484], [1.23, 6.666, 23.571], [7.778, 1.419, 23.936], [10.262, 6.668, 22.177], [10.261, 3.168, 22.179], [7.405, 3.159, 19.819], [2.525, 4.916, 23.947], [1.23, 3.166, 23.571], [1.119, 8.529, 19.658], [3.61, 8.38, 20.421], [8.892, 1.481, 20.298], [7.777, 4.918, 23.934], [6.484, 3.165, 23.566], [6.332, 1.34, 19.965], [9.147, 4.917, 22.463], [2.233, 3.188, 19.852], [4.838, 4.853, 18.55], [7.571, 10.175, 19.773], [0.084, 1.416, 23.992], [8.885, 4.924, 20.319], [0.826, 3.284, 18.298], [5.338, 1.415, 23.997], [4.584, 5.743, 13.778], [4.559, 8.094, 16.414], [1.23, 10.165, 23.572], [0.083, 4.918, 23.993], [2.484, 6.67, 21.99], [6.068, 10.218, 17.922], [10.171, 4.923, 18.736], [8.892, 6.479, 18.2], [4.77, 1.427, 18.55], [10.26, 10.166, 22.18], [1.942, 8.843, 16.572], [3.621, 1.472, 20.326], [5.008, 10.166, 22.184], [6.484, 6.665, 23.565], [2.525, 1.42, 23.948], [5.337, 8.415, 23.996], [4.928, 8.454, 18.503], [9.148, 1.417, 22.464], [1.094, 1.299, 19.918], [2.482, 3.171, 21.988], [7.735, 6.67, 21.978], [7.53, 6.681, 19.757], [1.122, 6.387, 17.999], [2.525, 8.419, 23.945], [3.897, 8.416, 22.474], [8.843, 8.424, 20.224], [2.747, 6.858, 16.598], [5.337, 4.916, 23.996], [7.776, 8.418, 23.933], [8.829, 3.229, 18.301], [2.299, 10.124, 20.003], [10.129, 1.574, 18.565], [0.083, 8.415, 23.993], [5.008, 3.166, 22.184], [6.006, 3.158, 18.28], [6.484, 10.165, 23.566], [9.148, 8.416, 22.463], [1.062, 4.988, 20.198], [6.376, 8.464, 19.902], [3.574, 6.828, 18.521], [5.009, 6.665, 22.182], [3.895, 4.916, 22.475], [2.482, 10.172, 21.989], [3.599, 4.909, 20.261], [5.664, 10.461, 15.433], [3.307, 4.226, 13.6], [2.802, 8.929, 11.272], [8.916, 10.422, 18.259], [8.396, 3.414, 15.523], [1.551, 6.09, 15.192], [6.054, 8.274, 13.837], [0.297, 3.022, 14.853], [4.138, 5.348, 16.593], [0.894, 0.568, 17.174], [3.976, 7.127, 11.965], [6.354, 3.598, 15.462], [10.159, 8.483, 17.86], [5.978, 6.333, 15.489], [1.303, 0.393, 12.186], [6.366, 4.946, 20.027], [10.3, 6.754, 14.562], [3.643, 10.079, 18.613]]}, "structure_after_r2SCAN": {"cell_angstrom": [10.5, 10.5, 29.0], "elements": "O O O O O O Si O Si Si Si O O O O O Si Si Si O O O O O O Si Si Si O O O Si O O O O Si O O O O Si O O O O Si Si O O Si Si O O Si O O O O O Si Si Si Si O O O Si O O O Si O O Hf O O Hf O Hf O O O Hf O Hf O O O O Hf O Hf Hf Hf Hf O O O O O O Hf O O O Hf O Hf O O O O Hf O O Hf Hf O O O Hf O O Hf O Hf O O O Hf Hf O O O Hf Hf O O O O Hf O O La Hg O O Hg O O Hg O O La O La La O O Hg O", "tags": "101110011011010001010010011000100001011110010000100011110011111001010101211122122221221112212111211211222111121122221212211221122111221221112221111111111111111111", "positions_angstrom": [[7.745, 2.497, 9.74], [5.072, 6.774, 6.301], [5.244, 6.555, 9.824], [7.596, 4.436, 11.291], [0.245, 8.39, 11.71], [7.881, 7.636, 5.964], [1.552, 8.604, 6.306], [3.284, 0.916, 16.06], [4.484, 5.121, 9.46], [4.148, 9.952, 6.139], [7.084, 9.903, 11.117], [1.918, 6.467, 12.308], [2.979, 3.093, 6.208], [1.782, 2.855, 13.268], [3.766, 5.393, 8.031], [9.77, 1.144, 8.395], [4.413, 2.364, 6.44], [1.82, 10.625, 16.019], [8.202, 1.289, 8.799], [5.812, 4.176, 9.249], [1.189, 4.68, 7.79], [5.832, 3.13, 6.132], [3.577, 4.901, 10.707], [2.469, 7.542, 7.171], [9.342, 5.638, 5.242], [0.691, 6.837, 11.397], [2.034, 1.24, 13.114], [9.357, 4.074, 5.689], [6.7, 7.83, 8.155], [0.802, 9.751, 7.17], [0.967, 6.604, 9.785], [0.252, 5.694, 8.651], [4.373, 0.968, 5.591], [9.897, 6.681, 7.65], [2.63, 5.498, 5.708], [7.955, 6.72, 10.148], [3.447, 0.871, 8.593], [5.937, 0.304, 11.822], [3.666, 1.166, 12.759], [5.499, 2.695, 11.346], [9.847, 5.917, 11.786], [7.42, 2.819, 6.411], [1.883, 1.278, 8.409], [8.002, 7.051, 13.822], [0.444, 3.66, 5.601], [4.423, 2.023, 8.028], [1.805, 4.212, 6.333], [0.62, 0.262, 8.409], [7.738, 9.377, 15.082], [3.784, 10.035, 7.731], [9.432, 7.019, 6.11], [6.34, 7.835, 6.578], [1.48, 0.512, 14.44], [9.643, 4.806, 9.482], [6.599, 7.389, 9.657], [8.021, 9.403, 12.339], [8.34, 2.939, 5.003], [7.462, 1.465, 7.345], [6.222, 8.627, 10.608], [3.894, 0.833, 10.151], [4.691, 1.28, 11.48], [8.752, 5.417, 10.688], [7.467, 8.604, 13.691], [3.541, 6.37, 6.756], [8.438, 3.956, 7.087], [7.782, 10.506, 9.766], [2.795, 9.296, 5.433], [6.626, 3.428, 10.428], [5.598, 9.187, 6.013], [0.671, 9.86, 9.717], [0.24, 7.899, 5.567], [1.242, 9.599, 11.207], [7.106, 3.415, 21.431], [2.955, 3.352, 17.846], [1.506, 7.014, 19.392], [5.534, 6.84, 17.74], [7.105, 10.416, 21.432], [3.267, 1.661, 21.929], [5.891, 2.077, 15.121], [0.602, 6.91, 23.024], [7.149, 1.663, 23.389], [9.634, 6.912, 21.63], [9.633, 3.412, 21.632], [6.818, 3.383, 19.282], [1.896, 5.161, 23.4], [0.602, 3.41, 23.024], [0.49, 8.782, 19.101], [2.967, 8.621, 19.873], [8.277, 1.717, 19.765], [7.149, 5.162, 23.387], [5.856, 3.41, 23.018], [5.741, 1.571, 19.422], [8.519, 5.161, 21.916], [1.622, 3.436, 19.327], [4.244, 5.055, 18.127], [6.972, 10.382, 19.236], [-0.544, 1.661, 23.444], [8.293, 5.188, 19.758], [0.244, 3.5, 17.747], [4.71, 1.66, 23.45], [4.576, 5.81, 13.507], [4.117, 8.283, 15.971], [0.602, 10.41, 23.024], [-0.545, 5.162, 23.446], [1.856, 6.914, 21.442], [5.552, 10.334, 17.538], [9.574, 5.16, 18.161], [8.264, 6.69, 17.591], [4.187, 1.667, 18.021], [9.632, 10.41, 21.633], [1.517, 8.978, 16.024], [3.01, 1.697, 19.762], [4.38, 10.41, 21.637], [5.856, 6.909, 23.018], [1.897, 1.664, 23.401], [4.709, 8.659, 23.449], [4.323, 8.649, 18.123], [8.519, 1.661, 21.917], [0.456, 1.618, 19.534], [1.854, 3.415, 21.441], [7.107, 6.914, 21.431], [6.968, 6.912, 19.258], [0.516, 6.633, 17.445], [1.897, 8.663, 23.398], [3.269, 8.66, 21.927], [8.234, 8.643, 19.646], [2.27, 7.011, 16.119], [4.709, 5.16, 23.449], [7.148, 8.662, 23.386], [8.252, 3.448, 17.778], [1.63, 10.407, 19.419], [9.551, 1.806, 18.117], [-0.545, 8.659, 23.446], [4.38, 3.41, 21.637], [5.422, 3.398, 17.756], [5.856, 10.409, 23.019], [8.52, 8.66, 21.916], [0.442, 5.234, 19.637], [5.76, 8.676, 19.511], [2.965, 7.012, 18.034], [4.381, 6.91, 21.635], [3.267, 5.16, 21.928], [1.854, 10.417, 21.442], [2.975, 5.122, 19.76], [5.355, 10.437, 15.134], [3.236, 4.333, 13.276], [2.738, 9.076, 11.316], [8.379, 10.671, 17.738], [8.073, 3.509, 14.935], [1.155, 5.868, 14.872], [5.836, 8.408, 13.589], [0.098, 3.405, 14.529], [3.706, 5.544, 16.158], [0.6, 0.61, 17.044], [4.043, 7.306, 11.856], [6.034, 3.491, 14.838], [9.532, 8.735, 17.188], [5.697, 6.481, 15.319], [1.141, 0.566, 11.945], [5.775, 5.148, 19.552], [9.883, 6.565, 14.33], [3.041, 10.283, 18.081]]}, "run_times": ["melt and quench of 2 cells with the learned potential PET-MAD, 64 runs (162 atoms): 2,483 to 5,645 s each on 4 vCPUs (AMD EPYC, Intel Xeon).", "r²SCAN relaxation, 117 runs (162 atoms): 129 to 1,489 s each on 16 vCPUs (AMD EPYC, Intel Xeon).", "HSE06 single point, 3 runs (162 atoms): 426 to 849 s each on 16 vCPUs (AMD EPYC, Intel Xeon)."]}